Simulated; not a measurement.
{"formula": "Pa2NpO7", "space_group": "R-3m", "property": "magnetic ground state among collinear orders", "method": {"name": "r²SCAN", "program": "dft", "known_error": "On compounds of Ce, Yb and the actinides in our tests, it told rightly whether a magnet has a net moment or is an antiferromagnet in 29 of 41, and gave moments to 30 of 43 that have no magnetic order."}, "notes": ["The moments are spins alone, and a site's is that within a sphere whose radius is about 0.4 of its atom's shortest bond.", "The values with spin–orbit coupling rest on a further run, with no atom moved and the spins started along c. All the others leave it out. A small change in an actinide's spin doesn't show that the coupling matters little.", "Few compounds of Pa have been made, so a missing competing phase is likelier than usual.", "A partly filled 5f shell has several states in r²SCAN, and a calculation can end in one that is up to 0.1 eV per atom above the lowest, with another gap and another ranking of the magnetic orders.", "The moments on neptunium are the spins alone, without the orbital moment, which opposes the spin and is usually as large or larger. The real moments on neptunium, and their order, may be quite different, or they may vanish.", "r²SCAN puts the filled 5f levels of neptunium too high and the empty ones too low, so the real gap may be much wider than r²SCAN's, as it was by 1.5 to 2 eV in our tests of three dioxides."], "caution": "Some of these results are doubtful; see the notes after them.", "values": {"magnetic_order": "ferromagnetic", "kind_of_order_is_decided_in_this_method": false, "net_moment_μB_per_formula_unit": 3.0, "magnetisation_T": 0.26, "site_moments_μB": {"Np": 2.64}, "with_spin_orbit": {"sizes_of_spin_moments_μB": {"Np": 2.52}, "net_spin_moment_μB_per_formula_unit": 2.87}, "without_it_on_the_same_k_points": {"sizes_of_spin_moments_μB": {"Np": 2.64}, "net_spin_moment_μB_per_formula_unit": 3.0}, "list_of_orders": [{"order": "spins opposed in none of the Np–Np pairs at 3.86 Å and all at 10.69 Å", "energy_meV_per_magnetic_atom": -0.1}, {"order": "spins opposed in none of the Np–Np pairs at 3.86 Å and half at 10.69 Å", "energy_meV_per_magnetic_atom": 0.0}, {"order": "parallel spins", "energy_meV_per_magnetic_atom": 0}, {"order": "spins opposed in 1/3 of the Np–Np pairs at 3.86 Å and 1/6 at 10.69 Å", "energy_meV_per_magnetic_atom": 3.0}]}, "structure": {"cell": {"a": 3.865, "c": 31.356}, "sites": [["Pa", "6c", 0, 0, 0.4334], ["Np", "3a", 0, 0, 0], ["O", "3b", 0, 0, 0.5], ["O", "6c", 0, 0, 0.0733], ["O", "6c", 0, 0, 0.2211], ["O", "6c", 0, 0, 0.3584]], "relaxed_in": "r²SCAN", "starting_structure": "a calculated one from the Alexandria database"}, "ground_state": {"method": "r²SCAN", "program": "dft", "energy_above_hull_meV_per_atom": 1}, "notes_on_the_results": {"notes": ["By their coarse meshes of k-points, the list's energies can be several meV off.", "The magnetic order is undecided, since the lowest states are too close to rank with confidence. One of them has opposed spins and no net moment, and the values are for another.", "This is the lowest state found from eight collinear starts. The list's distances and energies, per Np, are from rougher runs with fewer k-points, on the structure relaxed from parallel spins. With the full k-points, and relaxed only where that promised a gain, the best other state lies within 0.1 meV per Np of it. The list leaves out further states, from +5.6 up."]}}